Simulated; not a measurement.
{"formula": "RbLiSnO2", "space_group": "C2/m", "property": "spin–orbit splittings at the band edges", "method": {"name": "r²SCAN with spin–orbit coupling", "program": "dft", "known_error": "In our tests on 11 semiconductors with no atom heavier than tellurium, r²SCAN's split-off energies were typically 5% under the measured ones (in Carrier and Wei, arXiv:cond-mat/0403409), while its gaps are usually too narrow, and its spin splittings have had only one test against measurement (Sakano et al., arXiv:1205.3005)."}, "notes": ["The bands, and so the gap, were made self-consistent with spin–orbit coupling, with no atom moved.", "The crystal has an inversion, which with time reversal keeps every level twofold, so no band's spins are split.", "Coordinates of k are in the reciprocal axes of the conventional cell.", "The remaining notes are on the crystal's structure and ground state.", "The gap in r²SCAN+rVV10 is typically 20 to 30% too narrow, by our tests."], "values": {"r²SCAN_gap_without_the_coupling_eV": 2.39, "r²SCAN_gap_with_the_coupling_eV": 2.38, "valence_top_at": "near k = (0.01, 0.37, −0.01)", "conduction_bottom_at": "Γ", "valence_spin_splitting_meV": 0, "valence_spin_splitting_coefficient_α_eV_Å": 0, "conduction_spin_splitting_meV": 0, "conduction_spin_splitting_coefficient_α_eV_Å": 0}, "structure": {"cell": {"a": 14.32, "b": 3.36, "c": 9.834, "beta": 129.39}, "sites": [["Rb", "4i", 0.0014, 0, 0.1925], ["Li", "4i", 0.2549, 0, 0.9232], ["Sn", "4i", 0.2993, 0, 0.3407], ["O", "4i", 0.32, 0, 0.7974], ["O", "4i", 0.3276, 0, 0.1638]], "relaxed_in": "r²SCAN+rVV10", "starting_structure": "a calculated one, made by putting other elements into a structure from the Materials Project or the Crystallography Open Database and relaxing it with the learned potential PET-OMat"}, "ground_state": {"method": "r²SCAN+rVV10", "program": "dft", "energy_above_hull_meV_per_atom": 53, "magnetic_order": "none"}, "notes_on_the_results": {"notes": ["Without the coupling, neither edge is a threefold level that lies clear of the other bands, so no split-off energy is given."]}, "run_times": {"this_property": ["r²SCAN single point, 2 runs (10 atoms): 4 s (54 k-points) and 7 s (216 k-points) on 4 vCPUs (AMD EPYC).", "r²SCAN single point with band energies, 2 runs (10 atoms, 54 k-points): 6 s (bands at 13 k-points) and 8 s (bands at 106 k-points) on 4 vCPUs (AMD EPYC).", "r²SCAN+SOC single point with band energies (10 atoms, 54 k-points, with a search for the band edges over many further k-points): 35 s on 16 vCPUs (Intel Xeon).", "Together these used 11 vCPU-minutes."]}}